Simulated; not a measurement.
{"formula": "TiSnSe3", "space_group": "Pnma", "property": "refractive index and optical absorption", "method": {"name": "r²SCAN+rVV10 by independent particles, moved to HSE06's gap, without excitons, local fields, phonons or spin–orbit coupling", "program": "dft", "known_error": "In our tests on 54 crystals with direct gaps over 1.2 eV, it missed the refractive index measured below the gap by 3% on average, while Abbe numbers were about a quarter too high, and absorption near the edge was often only half the measured."}, "notes": ["Coordinates of k are in the reciprocal axes of the conventional cell."], "caution": "Some of these results are doubtful; see the notes after them.", "structure": {"cell": {"a": 9.383, "b": 3.713, "c": 14.115}, "sites": [["Ti", "4c", 0.155, 0.25, 0.048], ["Sn", "4c", 0.0503, 0.25, 0.6663], ["Se", "4c", 0.0157, 0.25, 0.8932], ["Se", "4c", 0.1783, 0.25, 0.4879], ["Se", "4c", 0.2555, 0.25, 0.2164]], "relaxed_in": "r²SCAN+rVV10", "starting_structure": "a calculated one from the Alexandria database"}, "values": {"refractive_index_at_long_wavelengths": 3.81, "electronic_permittivity": 14.5, "refractive_index_at_589_nm": 3.7, "refractive_index_at_589_nm_by_polarisation": {"along a": 4.02, "along b": 3.65, "along c": 3.53}, "birefringence_at_long_wavelengths": 0.42, "birefringence_at_589_nm": 0.49, "abbe_number": null, "onset_of_direct_absorption_at_1_per_μm_eV": 0.77, "onset_above_band_gap_eV": 0.17, "onset_of_direct_absorption_at_10_per_μm_eV": 1.25, "direct_absorption_at_589_nm_per_μm": 46, "efficiency_of_an_ideal_solar_cell_0.5_μm_thick_by_direct_absorption_percent": 17.4}, "ground_state": {"method": "r²SCAN+rVV10", "program": "dft", "energy_above_hull_meV_per_atom": 15, "magnetic_order": "none"}, "notes_on_the_results": {"notes": ["Every transition is moved up by 0.36 eV, which makes the least direct gap 0.63 eV, as in HSE06. The band gap in HSE06 is 0.60 eV, and without phonons nothing is absorbed between the two.", "The transition across r²SCAN+rVV10's least direct gap, at a point near k = (0.25, 0, 0), is weak: its Kane energy 2|p|²/m is 0.01 eV, as a mean over polarisations (0.00 along a, 0.00 along b and 0.04 along c). That is summed over the 2 transitions within about 0.03 eV of the lowest. The first transition at that point whose mean Kane energy is 1 eV or more lies 0.59 eV higher.", "Some polarisation reaches 1 per μm at 0.73 eV, and at 0.91 eV all of them do, a spread of 0.18 eV. By axis, it is first reached at 0.73 eV along a, 0.91 eV along b and 0.80 eV along c.", "Up to 8 eV, the mean ε₂, smoothed by 0.1 eV, has peaks of 15 at 2.0 eV and 13 at 4.0 eV.", "Light of 589 nm lies above the direct gap, so the index there is the real part of a complex one, which we haven't tested and which can change fast with the wavelength. The mean index doesn't rise from 656 nm to 486, where it is 4.38 and 3.11, so it has no Abbe number.", "Sunlight (AM1.5G) offers 62.1 mA/cm² above the band gap of 0.60 eV, of which a film 500 nm thick on a mirror, with no reflection at its front, absorbs 56.7. With only the radiative loss of a perfect absorber with that gap, a film's efficiency would be 17.4%. That is as uncertain as the absorption near the edge.", "The shift exceeds the gap that it corrects, so the strength of the absorption near the edge is uncertain. Local fields would lower the index and the absorption most for light polarised perpendicular to its chains.", "The onsets share the error of HSE06's gap. In our tests on 27 semiconductors to which it gave under 1 eV, HSE06 missed the measured gap by 0.2 eV on average.", "The remaining notes are on the crystal's structure and ground state.", "The ground state's band edges weren't searched for again with spin–orbit coupling, so its gap with that may be too wide.", "In r²SCAN+rVV10, a gap as narrow as this crystal's is often half the real one, or less."]}, "run_times": {"this_property": ["HSE06 single point with band energies, 2 runs (20 atoms, 32 k-points): 35 s (bands at 5 k-points) and 38 s (bands at 7 k-points) on 32 vCPUs (AMD EPYC).", "HSE06 single point (20 atoms, 32 k-points): 26 s on 32 vCPUs (AMD EPYC).", "r²SCAN+rVV10 single point with independent-particle optics (20 atoms, 72 k-points, 258 bands, k·p interpolation between the k-points): 50 s on 16 vCPUs (AMD EPYC).", "r²SCAN+rVV10 single point with independent-particle optics (20 atoms, 72 k-points, 1 k-point for the optics, 46 empty bands): 28 s on 16 vCPUs (AMD EPYC).", "Together these used 74 vCPU-minutes."]}}